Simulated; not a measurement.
{"material": "amorphous Al₂O₃ on GaAs", "family": "amorphous oxides melted in DFT on cubic channels", "design": {"channel": "GaAs", "host": "Al", "guest": null, "share": 0.5, "nitrogen": 0}, "what": "band alignment of amorphous Al₂O₃ and GaAs(001), as the mean of 10 stacks", "method": "A stack is periodic, with two abrupt interfaces on GaAs(001), and has no native oxide, interlayer, hydrogen or fixed charge. Both of the channel's faces end in Ga. The insulator has just enough extra anions to take the electrons of the faces' cut bonds. The insulator was first melted and quenched between the faces by the learned potential PET-MAD. It was melted again by Langevin dynamics in r²SCAN (420 eV, Γ point, steps of 3 fs, every mass set to 25 u), for 3.6 ps at 4500 K, and cooled over 8.1 ps. The channel was held as the potential had left it, and its outer three planes were freed below 1100 K. Then r²SCAN relaxed it for up to about eight steps at one k-point, with the channel's inner planes held, and lined up the two sides by the potentials at their atoms. The insulator's edges are medians over 6 cells of the glass alone, which PET-MAD quenched and r²SCAN relaxed. They are from PBE0 with 1/ε∞ of exact exchange, in one snapshot of PET-MAD's zero-point and 300 K vibrations. The channel's edges are HSE06's at r²SCAN's lattice, with the valence edge raised as spin–orbit coupling raises r²SCAN's. The code is our DFT code, but for the channel's lattice and spin–orbit shift and the glass's ε∞, which are VASP's. The optical permittivity is from r²SCAN in VASP.", "check_against_measurements": {"summary": "This method failed its check, on eight pairs whose measured values were already known, all by internal photoemission in one group. The insulator's conduction edge over the channel's valence edge was 0.46 eV off about its mean miss (root mean square), where 0.35 was asked. The same stacks gave about 0.6 without the DFT melt, and one value for every pair would give 0.22. The edge lay 0.4 eV too low on silicon, on average, with ZrO₂'s 0.9 eV too low, and 0.4 eV too high on Ge and GaAs. Barriers for holes weren't scored. The channel's gap, which the barrier for electrons subtracts, is unchecked, as are the density, the permittivity and the bonds.", "properties": {}}, "caveats": ["The channel's faces keep much of the shape that the potential gave them. In trials, about three quarters of silicon's bonds to the insulator outlasted the DFT melt, and a third of Ge's and GaAs's. A silica-rich glass may melt only in part, as half or more of a silica layer's bonds outlasted it too.", "A stack has a gap if r²SCAN gives it over 0.3 eV at its one k-point. The others are averaged in, and the mean is unsound if they are the majority.", "By our own rule, a cell is partly crystallised if its cations' strongest Bragg peak is over half a perfect crystal's. Glassy ones have 0.15 to 0.4 of it, and some lie between.", "The hybrid's gaps of these glasses can miss those of real films by about 2 eV either way. Silica's is 9.9 eV against a measured 8.9 (Afanas'ev and Stesmans, 2000)."], "against_photoemission": "In this design's mean, the insulator's conduction edge over the channel's valence edge is 0.31 eV above one group's measured value, and the barrier for holes is 0.88 eV above what follows from that group's gap of the insulator. Without the DFT melt, the insulator's conduction edge over the channel's valence edge is 0.15 eV above one group's measured value, and the barrier for holes is 1.05 eV above what follows from that group's gap of the insulator.", "percent_of_stacks_with_a_gap": 100.0, "channel_gap_ev": 1.231, "values": {"electron_barrier_ev": 2.508, "hole_barrier_ev": 3.51, "insulator_gap_ev": 7.25}, "standard_errors_of_sampling": {"electron_barrier_ev": 0.086, "hole_barrier_ev": 0.121, "insulator_gap_ev": 0.106}, "standard_deviation_between_stacks_ev": 0.263, "with_the_glass_edges_from": {"r2scan": {"electron_barrier_ev": 1.646, "hole_barrier_ev": 1.361}, "hse06": {"electron_barrier_ev": 1.862, "hole_barrier_ev": 2.224}, "dielectric_dependent_pbe0_at_rest": {"electron_barrier_ev": 2.604, "hole_barrier_ev": 3.518}}, "partly_crystallised_but_counted_with_the_rest": {"stacks": "0 of 10", "cells_of_the_glass": "0 of 6"}, "without_the_dft_melt": {"electron_barrier_ev": 2.343, "hole_barrier_ev": 3.675}, "definitions": "The barrier for holes is the channel's valence edge less the insulator's, and that for electrons is the insulator's conduction edge less the channel's. By our own rule, the glass's valence edge passes over one filled level for every 20 anions, which in oxides usually puts it 0.2 to 0.7 eV under the highest, and with nitrogen can put it further. Its conduction edge passes over up to as many empty levels that are spread over fewer than ten atoms.", "run_times": ["r²SCAN and HSE06 on the channel's crystal in our DFT code (8 atoms): 46 s on 16 vCPUs (Intel Xeon).", "melt, quench and vibrations of the glass with PET-MAD, 6 runs (125 atoms): 1,840 to 2,189 s each on 4 vCPUs (Intel Xeon).", "r²SCAN relaxation of the glass in our DFT code, 6 runs (125 atoms): 111 to 282 s each on 16 vCPUs (AMD EPYC, Intel Xeon).", "levels of the glass in our DFT code, once with HSE06 and twice with dielectric-dependent PBE0, 6 runs (125 atoms): 141 to 354 s each on 16 vCPUs (AMD EPYC, Intel Xeon).", "melt and quench of the insulator on the channel with PET-MAD, 10 runs (255 atoms): 666 to 1,733 s each on 16 vCPUs (AMD EPYC, Intel Xeon).", "r²SCAN dynamics of the stack in our DFT code, 390 runs (255 atoms): 588 to 5,120 s each on 16 vCPUs (AMD EPYC, Intel Xeon).", "r²SCAN relaxation of the stack in our DFT code, 20 runs (255 atoms): 147 to 330 s each on 16 vCPUs (AMD EPYC, Intel Xeon)."]}